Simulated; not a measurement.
{"formula": "V3Ir", "space_group": "Pm-3n", "property": "the elastic constants, and the bulk, shear and Young's moduli, in a hybrid", "method": {"name": "small strains in a hybrid, starting from the crystal as relaxed in B3LYP", "program": "dft", "run_in": "B3LYP", "as_run": ["The DFT code strained the relaxed crystal in B3LYP. Its stresses are corrected for a coarse k-mesh by runs of r²SCAN. r²SCAN has next to no gap there, so that correction is rough. With unscreened exchange a metal's shear constants may be further off."], "in_general": "The crystal is strained slightly along each independent direction, in the hybrid that relaxed it and its own magnetic order. Each cell's atoms are relaxed on a coarse k-mesh, and r²SCAN's change of stress on a fine one corrects for that, except in a magnetic or correlated insulator, or where a strain nearly closes r²SCAN's gap. The moduli are Hill's means at 0 K. The DFT code relaxes the crystal and each strained cell's atoms, and gives the stresses. Our own scripts combine them and fit the constants."}, "caution": "Some of these results are doubtful; see the notes after them.", "values": {"bulk_modulus_in_GPa": 253, "shear_modulus_in_GPa": 138, "Young's_modulus_in_GPa": 350}, "structure": {"cell": {"a": 4.78}, "sites": [["V", "6c", 0.25, 0, 0.5], ["Ir", "2a", 0, 0, 0]], "relaxed_in": "B3LYP", "starting_structure": "a measured one from the Crystallography Open Database"}, "notes_on_the_results": {"notes": ["The DFT code strained the relaxed crystal in B3LYP. Its stresses are corrected for a coarse k-mesh by runs of r²SCAN. r²SCAN has next to no gap there, so that correction is rough. With unscreened exchange a metal's shear constants may be further off.", "Elastic constants in GPa (atoms relaxed under strains of about 2%): C₁₁ = 497, C₁₂ = 130, C₄₄ = 114.", "A polycrystal, by Hill's mean: bulk modulus 253 GPa, shear modulus 138 GPa, Young's modulus 350 GPa, Poisson's ratio 0.27.", "With 256 k-points on the coarse mesh in place of 108, the bulk and shear moduli are 252 and 138 GPa, and single strains' stiffnesses move by up to 1%.", "Held at the hybrid's lattice and not its own, and with its atoms relaxed, r²SCAN gives a bulk modulus of 241 GPa and a shear modulus of 129 GPa."], "on_the_method": {"caveats": ["With 256 k-points on the coarse mesh in place of 108, the bulk and shear moduli are 252 and 138 GPa, and single strains' stiffnesses move by up to 1%."]}}, "run_times": {"this_calculation": ["r²SCAN relaxation in a fixed cell for the elastic constants, 3 runs (8 atoms, 14×14×14 k-mesh): from 5 s (1 step) to 1.7 min (4 steps) on 16 vCPUs, summing to 2.9 min.", "B3LYP relaxation in a fixed cell for the elastic constants, 2 runs (8 atoms, 108 k-points, 4 steps): 66 s to 1.9 min each on 16 vCPUs.", "r²SCAN single point for the elastic constants, 4 runs (8 atoms): from 6 s (108 k-points) to 12 s (256 k-points) on 4 vCPUs (Intel Xeon), summing to 35 s.", "r²SCAN single point for the elastic constants, 2 runs (8 atoms, 14×14×14 k-mesh): 24 to 25 s each on 16 vCPUs (Intel Xeon).", "B3LYP single point for the elastic constants, 2 runs (8 atoms, 256 k-points): 62 to 68 s each on 16 vCPUs (AMD EPYC).", "Together these used 2.4 vCPU-hours."]}}